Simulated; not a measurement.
{"formula": "PbZrO3", "space_group": "Pbam", "property": "Bader charges", "method": {"name": "r²SCAN, with Bader's analysis of the density", "program": "our DFT code", "known_error": "In our tests on over 100 crystals, our DFT code's and VASP's mean charges of an element differed by 0.01 e in the median, and by about 0.3 e at most, in perchlorates, where our DFT code's match a calculation with all the electrons."}, "notes": ["A Bader charge is not an oxidation state: in a salt it's usually smaller, and in an alloy it also counts how the atoms share the space.", "Our own script averages the atoms' charges, and gives any maximum of the density on a bond between two like atoms of a non-metal or metalloid to those atoms.", "The values leave out spin–orbit coupling.", "The remaining notes are on the crystal's structure and ground state.", "The gap in r²SCAN is typically 20 to 30% too narrow, by our tests.", "With spin–orbit coupling a gap in r²SCAN is usually too narrow, so it needn't be nearer the real one than the gap without."], "caution": "The crystal's structure or ground state is in some doubt; see the notes after the results.", "structure": {"cell": {"a": 5.915, "b": 11.827, "c": 8.219}, "sites": [["Pb", "4g", 0.2032, 0.1298, 0], ["Pb", "4h", 0.1942, 0.1237, 0.5], ["Zr", "8i", 0.2398, 0.376, 0.2504], ["O", "4e", 0, 0, 0.2966], ["O", "4f", 0, 0.5, 0.2691], ["O", "4g", 0.1987, 0.9036, 0], ["O", "4h", 0.2235, 0.8446, 0.5], ["O", "8i", 0.0326, 0.2383, 0.2201]], "relaxed_in": "r²SCAN", "starting_structure": "a measured one from the Crystallography Open Database"}, "values": {"mean_charges_e": {"Pb": 1.37, "Zr": 2.67, "O": -1.35}, "mean_basin_volumes_Å3": {"Pb": 20.9, "Zr": 10.1, "O": 13.6}}, "ground_state": {"method": "r²SCAN", "program": "our DFT code", "energy_above_hull_meV_per_atom": 34, "magnetic_order": "none"}, "notes_on_the_results": {"notes": ["The remaining notes are on the crystal's structure and ground state.", "The ground state's band edges weren't searched for again with spin–orbit coupling, so its gap with that may be too wide."]}, "run_times": {"this_property": ["Our DFT code, r²SCAN single point with Bader charges (40 atoms, 80 k-points): 27 s on 16 vCPUs (AMD EPYC)."]}}